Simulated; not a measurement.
{"formula": "Sc3RuIr2Ge3", "space_group": "Amm2", "property": "Mössbauer parameters", "of": {"nucleus": "193Ir"}, "method": {"name": "r²SCAN", "program": "dft", "known_error": "These runs use's own PAW data, which differ from the ground state's."}, "notes": ["Spin–orbit coupling is left out, which can move the gradients at and beside Ir. In our tests it moved some heavy elements' by next to nothing, and Bi's in Bi₂Se₃ by over half."], "values": {"sites": {"Ir": {"isomer_shift_mm_per_s": -0.09, "quadrupole_splitting_mm_per_s": 2.59, "Vzz_1e21_V_per_m2": 16.4, "asymmetry": 0.38, "Vzz_axis": "along a"}}}, "structure": {"cell": {"a": 3.759, "b": 11.605, "c": 6.74}, "sites": [["Sc", "2a", 0, 0, 0], ["Sc", "4d", 0, 0.2072, 0.3797], ["Ru", "2b", 0.5, 0, 0.3436], ["Ir", "4e", 0.5, 0.1236, 0.712], ["Ge", "2a", 0, 0, 0.5843], ["Ge", "4e", 0.5, 0.1659, 0.0891]], "relaxed_in": "r²SCAN", "starting_structure": "a calculated one from the Open Quantum Materials Database"}, "ground_state": {"method": "r²SCAN", "program": "dft", "energy_above_hull_meV_per_atom": 6, "magnetic_order": "none"}, "notes_on_the_results": {"notes": ["The parameters are for atoms at rest. Velocities are for the γ ray of 73 keV. The splitting has the sign of eQVzz, for the ground level's tabulated quadrupole moment Q of +751 mb (Stone, IAEA, INDC(NDS)-0833, 2021).", "By Löwdin's projections in the DFT code, Ir's d orbitals hold 8.07 electrons, and dxy + dx²−y² − (dxz + dyz)/2 − dz² is −0.15, with z along the axis of Vzz. These counts move charge from anions to cations, so they compare only between sites with like neighbours, and to about 0.03 electron. A positive imbalance makes Vzz more positive, but uneven p orbitals, which aren't counted, often outweigh it.", "The isomer shift is against Ir metal, from the density at the nucleus by a straight line that is fitted to the measured shifts of 7 sites. So few sites make the known error itself unsure, and five of them are complex ions, which we calculated in salts of our own choice."]}, "run_times": {"this_property": ["r²SCAN single point with electric field gradients (9 atoms, 2,688 k-points): 2.6 min on 4 vCPUs (Intel Xeon).", "r²SCAN single point with electric field gradients on a coarser k-mesh as a check (9 atoms, 1,296 k-points): 63 s on 4 vCPUs (Intel Xeon).", "r²SCAN single point (9 atoms, 600 k-points): 49 s on 4 vCPUs (AMD EPYC).", "Together these used 18 vCPU-minutes."]}}